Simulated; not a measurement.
{"formula": "LaFeZr2N4", "space_group": "Cmcm", "property": "band gap", "method": {"name": "HSE06, without phonons or spin–orbit coupling", "program": "dft", "known_error": "In our tests HSE06 left no gap in two magnets that are measured to have one of about 1 eV or more."}, "notes": ["The calculation keeps the crystal's symmetry, so it could miss a gap that needs orbitals or charges to order, or atoms to pair.", "The remaining notes are on the crystal's structure and ground state.", "r²SCAN can give a metal moments that are too large, or that the real one lacks, and can choose the wrong order.", "r²SCAN puts the magnetic metals Cr, Fe and Co too low in energy beside many of their compounds, so this crystal's energy above the hull may be too high."], "caution": "Some of these results are doubtful; see the notes after them.", "structure": {"cell": {"a": 3.31, "b": 11.16, "c": 11.175}, "sites": [["La", "4c", 0, 0.1023, 0.25], ["Fe", "4c", 0, 0.8397, 0.25], ["Zr", "8f", 0, 0.367, 0.0499], ["N", "4a", 0, 0, 0], ["N", "4c", 0, 0.4342, 0.25], ["N", "8f", 0, 0.2651, 0.6117]], "relaxed_in": "r²SCAN", "starting_structure": "a calculated one from the Alexandria database"}, "values": {"band_gap_eV": 0.0}, "ground_state": {"method": "r²SCAN", "program": "dft", "energy_above_hull_meV_per_atom": 52, "band_gap_eV": 0.0, "magnetic_order": "antiferromagnetic"}, "notes_on_the_results": {"notes": ["HSE06's state is the lower of two that were found with the d or f orbitals filled differently, by 2 meV per atom.", "The remaining notes are on the crystal's structure and ground state.", "A non-collinear magnetic order, of which none was calculated, is likely to be lower.", "In its magnetic order, a distortion strains the crystal by up to 0.2% and shifts atoms by up to 0.02 Å, which is averaged out in the structure that is given."]}, "run_times": {"this_property": ["HSE06 single point with band energies, 2 runs (32 atoms, 40 k-points, bands at 7 k-points, spin-polarised): 86 s to 1.8 min each on 32 vCPUs (AMD EPYC).", "PBEsol+U single point (32 atoms, 8 k-points, spin-polarised): 24 s on 4 vCPUs (AMD EPYC).", "PBEsol+U search for the lowest filling of the orbitals (32 atoms, 8 k-points, spin-polarised, light settings): 4.7 min on 4 vCPUs (AMD EPYC).", "PBEsol+U single point (32 atoms, 8 k-points, spin-polarised): 24 s on 4 vCPUs (AMD EPYC).", "Together these used 2.1 vCPU-hours."]}}